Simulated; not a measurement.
{"formula": "SrAu2Si2", "space_group": "I4/mmm", "property": "Mössbauer parameters", "of": {"nucleus": "197Au"}, "method": {"name": "r²SCAN", "program": "dft", "known_error": "Those of linear gold(I) were 11 to 38% too small, and those of square-planar gold(III) up to 1.9 mm/s off, most of all where the measured one is near zero."}, "notes": ["Spin–orbit coupling is left out, which can move the gradients at and beside Au. In our tests it moved some heavy elements' by next to nothing, and Bi's in Bi₂Se₃ by over half.", "The line was fitted to shifts from −1.47 to +2.45 mm/s, so one outside that range may be further off.", "The remaining notes are on the crystal's structure and ground state.", "A crystal with this formula and space group has been made, but this one began from another, predicted structure, and needn't have the same arrangement of atoms."], "values": {"sites": {"Au": {"isomer_shift_mm_per_s": null, "quadrupole_splitting_mm_per_s": 0.44, "Vzz_1e21_V_per_m2": 4.15, "asymmetry": 0, "Vzz_axis": "along c"}}}, "structure": {"cell": {"a": 4.437, "c": 10.481}, "sites": [["Sr", "2a", 0, 0, 0], ["Au", "4e", 0, 0, 0.3631], ["Si", "4d", 0, 0.5, 0.25]], "relaxed_in": "r²SCAN", "starting_structure": "a calculated one from the Alexandria database"}, "ground_state": {"method": "r²SCAN", "program": "dft", "energy_above_hull_meV_per_atom": 108, "magnetic_order": "none"}, "notes_on_the_results": {"notes": ["The parameters are for atoms at rest. Velocities are for the γ ray of 77.3 keV. The splitting has the sign of eQVzz, for the ground level's tabulated quadrupole moment Q of +547 mb (Stone, IAEA, INDC(NDS)-0833, 2021).", "At Au the isomer shift comes out as +4.52 mm/s.", "By Löwdin's projections in the DFT code, Au's d orbitals hold 9.51 electrons, and dxy + dx²−y² − (dxz + dyz)/2 − dz² is −0.09, with z along the axis of Vzz. These counts move charge from anions to cations, so they compare only between sites with like neighbours, and to about 0.03 electron. A positive imbalance makes Vzz more positive, but uneven p orbitals, which aren't counted, often outweigh it.", "The isomer shift is against a source in Pt, from the density at the nucleus by a straight line that is fitted to the measured shifts of 12 sites. It misses those by nearly a fifth of their range, so the shift isn't given as a value.", "The remaining notes are on the crystal's structure and ground state.", "Another structure of this formula, a measured one (COD 7209413) in space group I4/mmm too but with its atoms arranged differently, lies 100 meV per atom below the crystal."]}, "run_times": {"this_property": ["r²SCAN single point with electric field gradients (5 atoms, 4,000 k-points): 77 s on 4 vCPUs (Intel Xeon).", "r²SCAN single point with electric field gradients on a coarser k-mesh as a check (5 atoms, 1,944 k-points): 37 s on 4 vCPUs (Intel Xeon).", "r²SCAN single point (5 atoms, 864 k-points): 11 s on 4 vCPUs (AMD EPYC).", "Together these used 8.3 vCPU-minutes."]}}